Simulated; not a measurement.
{"formula": "C12H16N6Zn", "space_group": "Fddd", "property": "effective masses", "method": {"name": "r²SCAN+rVV10 without spin–orbit coupling or phonons, as the bare bands' conductivity masses, averaged over each edge's carriers at 300 K", "program": "The DFT code and BoltzTraP2 26.3.1"}, "notes": ["A carrier's mass is the harmonic mean over directions.", "The distance to the next band is the least at one k-point, among the states within 0.1 eV of the edge.", "A density-of-states mass gives the effective density of states at 300 K, and can lie under the conductivity mass where a band isn't parabolic.", "Coordinates of k are in the reciprocal axes of the conventional cell.", "The remaining notes are on the crystal's structure and ground state.", "In a crystal of molecules, the gap in r²SCAN+rVV10 was typically 35 to 45% narrower than by G₀W₀ in our tests."], "structure": {"origin_choice": 2, "cell": {"a": 7.293, "b": 16.014, "c": 21.84}, "sites": [["Zn", "8a", 0.125, 0.125, 0.125], ["C", "16g", 0.125, 0.125, 0.2757], ["C", "16g", 0.125, 0.125, 0.3399], ["C", "32h", 0.0367, 0.0123, 0.7133], ["C", "32h", 0.0374, 0.0557, 0.2464], ["N", "16g", 0.125, 0.125, 0.3933], ["N", "32h", 0.0203, 0.0495, 0.187], ["H", "32h", 0.0383, 0.2443, 0.4246], ["H", "32h", 0.0744, 0.2923, 0.9379], ["H", "32h", 0.1064, 0.0593, 0.7407], ["H", "32h", 0.1325, 0.2635, 0.5701]], "relaxed_in": "r²SCAN+rVV10", "starting_structure": "a measured one from the Crystallography Open Database"}, "values": {"electron_mass_mₑ": 5.5, "electron_masses_by_direction_mₑ": {"along a": 3.9, "along c": 5.5, "along b": 8.9}, "electron_density_of_states_mass_mₑ": 6.7, "effective_density_of_conduction_states_at_300_K_per_cm3": 4.3e+20, "conduction_bottom_at": "near k = (0.2, 1, 1)", "distance_to_the_next_conduction_band_eV": 0.0, "hole_mass_mₑ": 11, "hole_masses_by_direction_mₑ": {"along c": 7.4, "along a": 12, "along b": 16}, "hole_density_of_states_mass_mₑ": 8.5, "effective_density_of_valence_states_at_300_K_per_cm3": 6.3e+20, "valence_top_at": "near k = (0.61, 0, 0)", "distance_to_the_next_valence_band_eV": 0.0}, "ground_state": {"method": "r²SCAN+rVV10", "program": "dft", "energy_above_hull_meV_per_atom": 150, "magnetic_order": "none"}, "notes_on_the_results": {"notes": ["The remaining notes are on the crystal's structure and ground state.", "Its volume ends 6% smaller than in the measured structure from which it began. The calculation leaves out thermal and zero-point expansion."], "on_the_method": {"known_error": "We have no test on crystals of molecules or on bands as narrow as its electrons' and holes', whose masses depend strongly on the functional, and whose real carriers often hop as small polarons."}}, "run_times": {"this_property": ["r²SCAN+rVV10 single point with band energies, 7 runs (70 atoms, 24 k-points): from 8 s (bands at 20 k-points) to 1.8 min (bands at 320 k-points) on 16 vCPUs, summing to 4.2 min.", "BoltzTraP2, band interpolation and Boltzmann transport (70 atoms, 8 bands, 336 irreducible k-points): 11 s on 4 vCPUs (Intel Xeon).", "Together these used 67 vCPU-minutes."]}}